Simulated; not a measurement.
{"material": "amorphous Ga₁₇In₆Te₇₇", "family": "selector and phase-change alloys", "design": {"base": "Te", "second": "In", "second_percent": 6, "third": "Ga", "third_percent": 17, "fourth": null, "fourth_percent": 0}, "nominal_atomic_percent": {"Ga": 17.0, "In": 6.0, "Te": 77.0}, "method": "One cell of this glass, which learned potentials quenched from the melt and DFT then relaxed. One cell's values scatter about the glass's. The melts were cooled under a load, which was chosen to bring six trial glasses near their measured densities. So fast a quench leaves more disorder than a real glass has, and the composition may really crystallise or unmix. VASP then calculated the cells in r²SCAN+rVV10 at one k-point, without spin. A cell counts as relaxed if no force is over 0.15 eV/Å. A learned potential proposes how the ions follow a strain or a field, and directions in which it slides are pinned. That can leave one cell's modulus a fifth too high. The moduli are Voigt's averages, an upper bound. Neighbours are counted within 0.4 Å of the sum of their covalent radii but not across four-membered rings, and their means are over the atoms. The mean bond length averages each kind of bond's median. The formation energy is from the elements' crystals and molecules, whose runs had their own cutoff and k-meshes, with no correction. The electrons' responses are plain r²SCAN's. The spectrum is of independent electrons on a finer mesh, with the empty bands raised by HSE06's shift. Tauc's line is fitted where α is 100,000 to 400,000 per cm. The index is at 1550 nm, from that spectrum alone. The index leaves out the defects' absorption, below the Tauc gap or under 0.25 eV in r²SCAN. A nearly gapless cell's index can be a fifth from the others'.", "check_against_measurements": {"summary": "Against measurements on chalcogenide films and glasses, this method's mean error, and its root-mean-square error in a change, were: density 3% low and 4% (32 cases, and 1 with no value); Young's modulus 14% low and 20% (32 cases); index 7% high and 11% (18 cases); dielectric constant κ 4% high and 24% (8 cases, and 2 with no value); Tauc gap 22% low and 29% (27 cases). Over amorphous materials of all sorts, they were 1% high and 2% for 50 bond lengths, and 1% high and 13% for 53 coordination numbers. Between like materials the Tauc gap did no better than predicting no change. There were too few cases to judge dielectric constant κ. No formation energy or thermal conductivity was compared.", "properties": {"density": {"bar": "met", "least_change_taken_as_resolved": "10%"}, "Young's modulus": {"bar": "missed, with an error in a change of 20%, against a bar of 13% and 44% for predicting no change", "least_change_taken_as_resolved": "22%"}, "refractive index": {"bar": "missed, with an error in a change of 11%, against a bar of 3.5% and 22% for predicting no change", "least_change_taken_as_resolved": "13%"}, "mean bond length": {"bar": "missed, with an error in a change of 2.7% among films, against a bar of 2% and 22% for predicting no change", "least_change_taken_as_resolved": "4%"}, "mean coordination number": {"bar": "missed, with an error in a change of 13% (15% among films), against a bar of 10% and 69% for predicting no change", "least_change_taken_as_resolved": "17%"}}, "failed": {"Tauc gap, between like materials": "an error in a change of 29%, against a bar of 9% and 24% for predicting no change"}}, "atoms_in_the_cell": {"Ga": 18, "In": 6, "Te": 79}, "density_g_per_cm3": 5.549, "youngs_modulus_gpa": 22.819, "mean_coordination": 2.971, "mean_bond_length_angstrom": 2.778, "formation_energy_ev_per_atom": -0.13, "bulk_modulus_gpa": 17.514, "shear_modulus_gpa": 8.894, "failures": [], "structure_from_the_learned_potential": {"cubic_cell_side_angstrom": 15.238, "positions_angstrom": {"Ga": [[2.458, 12.583, 6.598], [11.681, 14.68, 1.337], [15.037, 5.06, 5.7], [9.436, 2.181, 15.006], [8.727, 8.102, 3.218], [7.291, 4.446, 1.374], [8.133, 7.469, 11.603], [14.089, 12.211, 3.66], [0.029, 6.976, 10.844], [9.677, 10.768, 9.702], [0.01, 8.287, 3.182], [9.53, 14.059, 3.747], [8.624, 3.043, 7.992], [0.412, 4.798, 13.871], [4.086, 11.028, 14.975], [12.691, 9.933, 11.676], [5.962, 13.215, 5.136], [8.422, 6.476, 6.933]], "In": [[6.735, 10.917, 12.226], [14.983, 9.119, 6.888], [6.88, 15.2, 0.656], [5.328, 4.958, 9.108], [3.97, 0.618, 3.44], [11.739, 6.499, 4.262]], "Te": [[6.054, 10.591, 5.375], [14.393, 5.782, 3.207], [4.028, 9.586, 12.689], [8.793, 4.716, 14.377], [13.161, 9.711, 3.898], [13.141, 5.629, 14.342], [7.772, 15.103, 5.325], [2.325, 5.598, 5.891], [13.747, 11.631, 7.62], [0.934, 9.067, 9.504], [8.348, 2.135, 2.163], [2.661, 13.938, 12.368], [1.041, 2.93, 0.396], [8.331, 14.092, 9.953], [4.809, 4.121, 0.479], [13.774, 0.293, 9.025], [11.695, 1.962, 9.827], [4.349, 1.402, 0.498], [2.485, 5.125, 9.16], [9.285, 13.57, 1.119], [10.317, 6.092, 11.374], [12.514, 14.089, 11.105], [5.837, 12.774, 10.025], [10.182, 11.672, 4.555], [7.953, 8.666, 14.019], [1.553, 11.953, 4.15], [10.685, 7.345, 1.627], [6.8, 6.406, 3.03], [4.193, 14.493, 6.608], [9.994, 5.283, 8.734], [2.061, 6.395, 0.315], [10.2, 1.031, 7.67], [12.934, 13.646, 5.489], [4.911, 9.349, 1.58], [8.421, 4.165, 5.549], [11.96, 1.422, 14.72], [4.157, 10.783, 7.639], [9.54, 12.195, 12.019], [13.473, 6.753, 7.016], [1.551, 11.643, 0.136], [7.993, 10.638, 3.013], [13.506, 12.798, 1.131], [9.866, 8.224, 5.69], [6.364, 2.381, 9.05], [5.972, 5.984, 11.678], [5.091, 2.854, 4.63], [11.651, 0.446, 3.755], [5.818, 12.786, 14.222], [1.196, 0.143, 3.753], [14.254, 8.214, 12.845], [12.62, 3.614, 1.082], [1.184, 1.771, 10.579], [10.789, 9.983, 13.541], [3.36, 2.513, 12.175], [7.255, 3.347, 12.383], [11.101, 3.867, 4.944], [14.41, 3.217, 11.811], [3.399, 8.081, 8.523], [5.844, 6.628, 6.91], [0.564, 8.649, 0.691], [1.841, 9.036, 4.929], [8.178, 0.628, 13.313], [7.494, 9.252, 9.812], [11.725, 9.228, 9.391], [14.171, 12.074, 11.991], [9.31, 12.554, 7.838], [2.183, 5.888, 11.982], [3.344, 4.566, 3.377], [4.624, 0.18, 11.067], [2.912, 11.639, 10.994], [2.052, 14.308, 0.768], [11.941, 9.973, 1.114], [5.363, 7.596, 14.73], [0.183, 0.561, 14.532], [5.225, 13.488, 2.568], [14.121, 2.675, 6.24], [13.887, 5.114, 9.692], [1.325, 1.398, 6.278], [0.721, 13.057, 8.48]]}}, "structure_relaxed_by_dft": {"cubic_cell_side_angstrom": 15.324, "positions_angstrom": {"Ga": [[2.377, 12.598, 6.569], [11.777, 14.663, 1.406], [14.864, 5.214, 5.79], [9.62, 2.146, 15.187], [8.669, 8.215, 3.254], [7.394, 4.527, 1.305], [8.131, 7.253, 11.601], [14.333, 12.231, 3.738], [15.286, 7.107, 11.034], [9.595, 10.745, 9.897], [15.269, 8.222, 3.239], [9.638, 14.138, 3.873], [8.625, 3.016, 7.943], [0.338, 4.729, 13.852], [4.073, 11.197, 14.875], [12.678, 9.91, 11.802], [6.009, 13.345, 5.205], [8.405, 6.443, 6.948]], "In": [[6.847, 10.77, 12.091], [15.177, 9.058, 7.216], [6.961, 0.133, 1.057], [5.299, 4.994, 9.145], [3.769, 0.486, 3.974], [11.625, 6.465, 4.092]], "Te": [[6.242, 10.744, 5.626], [14.291, 5.779, 3.237], [4.035, 9.812, 12.561], [8.933, 4.634, 14.395], [13.218, 9.756, 3.903], [13.183, 5.533, 14.47], [7.805, 15.245, 5.343], [2.12, 5.617, 5.747], [13.842, 11.596, 7.593], [1.072, 9.214, 9.797], [8.505, 2.297, 2.264], [3.983, 14.525, 13.075], [1.213, 2.885, 0.143], [8.422, 14.36, 10.333], [4.92, 4.084, 0.309], [13.86, 0.225, 9.079], [11.802, 1.951, 9.857], [4.438, 1.316, 0.316], [2.463, 5.353, 9.241], [9.315, 13.622, 1.253], [10.303, 5.844, 11.385], [12.653, 14.176, 11.264], [5.904, 12.731, 9.815], [10.333, 11.797, 4.774], [7.925, 8.571, 13.962], [1.594, 11.658, 4.225], [10.598, 7.497, 1.592], [6.712, 6.548, 2.852], [4.104, 14.58, 6.636], [10.022, 5.201, 8.712], [2.009, 6.404, 0.172], [10.216, 0.991, 7.744], [13.033, 13.644, 5.527], [4.998, 9.543, 1.315], [8.407, 4.176, 5.501], [12.085, 1.32, 14.869], [4.205, 10.92, 7.836], [9.54, 12.176, 12.213], [13.4, 6.907, 7.181], [1.619, 12.05, 14.893], [8.071, 10.818, 3.237], [13.649, 12.798, 1.194], [9.871, 8.18, 5.679], [6.111, 2.415, 8.407], [5.968, 5.781, 11.782], [5.115, 2.896, 4.369], [11.796, 0.396, 3.807], [5.973, 12.907, 14.213], [0.99, 0.587, 3.789], [14.281, 8.294, 13.077], [12.814, 3.543, 1.112], [1.101, 1.614, 10.397], [10.737, 9.957, 13.647], [3.409, 2.706, 11.86], [7.158, 3.069, 12.718], [11.114, 3.86, 5.008], [14.529, 3.166, 11.765], [3.466, 8.093, 8.709], [5.829, 6.679, 6.942], [0.931, 8.785, 0.939], [1.824, 8.426, 5.182], [8.22, 0.535, 13.635], [7.54, 9.033, 9.782], [11.671, 9.295, 9.504], [14.175, 12.041, 12.103], [8.695, 12.602, 8.192], [2.152, 6.002, 12.117], [3.528, 4.499, 2.804], [5.261, 0.906, 10.948], [3.295, 12.458, 11.142], [2.016, 14.416, 0.885], [12.06, 10.069, 1.254], [5.19, 7.767, 14.498], [0.527, 0.483, 14.261], [5.173, 13.664, 2.679], [13.996, 2.836, 6.38], [14.002, 5.198, 9.755], [1.108, 1.576, 6.421], [0.7, 12.994, 8.54]]}}, "run_times": ["melt and quench on a learned NEP in LAMMPS, and an anneal on PET-MAD-S 1.6, 6 runs (97 to 103 atoms): 944 to 1,308 s each on 4 vCPUs (AMD EPYC).", "r²SCAN+rVV10 relaxation in VASP, 6 runs (97 to 103 atoms): 806 to 1,928 s each on 16 vCPUs (AMD EPYC, Intel Xeon).", "r²SCAN response to a field in VASP, with no result, 3 runs: 193 to 11,227 s each on 16 vCPUs (AMD EPYC).", "r²SCAN+rVV10 elastic constants in VASP, 6 runs (97 to 103 atoms): 1,127 to 1,779 s each on 16 vCPUs (AMD EPYC, Intel Xeon).", "HSE06 levels in VASP, 4 runs (97 to 103 atoms): 224 to 304 s each on 16 vCPUs (AMD EPYC).", "r²SCAN optical spectrum in VASP, 4 runs (97 to 103 atoms): 475 to 901 s each on 16 vCPUs (AMD EPYC, Intel Xeon).", "r²SCAN response to a field in VASP (97 atoms): 3,074 s on 16 vCPUs (AMD EPYC).", "r²SCAN+rVV10 force constants in VASP (97 atoms): 763 s on 16 vCPUs (AMD EPYC)."]}